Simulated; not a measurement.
{"formula": "Hf2Cu2Ga3", "space_group": "Cmcm", "property": "Bader charges", "method": {"name": "r²SCAN, with Bader's analysis of the density", "program": "our DFT code", "known_error": "In our tests on over 100 crystals, our DFT code's and VASP's mean charges of an element differed by 0.01 e in the median, and by about 0.3 e at most, in perchlorates, where our DFT code's match a calculation with all the electrons."}, "notes": ["Sites are numbered by element in the order of the structure's list, and are given only where an element's atoms differ by 0.05 e or more.", "A Bader charge is not an oxidation state: in a salt it's usually smaller, and in an alloy it also counts how the atoms share the space.", "Our own script averages the atoms' charges, and gives any maximum of the density on a bond between two like atoms of a non-metal or metalloid to those atoms.", "Electrons between the atoms, as in an electride, count as an atom's unless the density has a maximum there.", "The values leave out spin–orbit coupling."], "structure": {"cell": {"a": 4.015, "b": 17.285, "c": 6.434}, "sites": [["Hf", "4c", 0, 0.0427, 0.25], ["Hf", "4c", 0, 0.8435, 0.25], ["Cu", "8f", 0, 0.303, 0.55], ["Ga", "4c", 0, 0.2143, 0.25], ["Ga", "8f", 0, 0.4343, 0.0585]], "relaxed_in": "r²SCAN", "starting_structure": "a calculated one from the Alexandria database"}, "values": {"mean_charges_e": {"Hf": 1.53, "Cu": -0.47, "Ga": -0.7}, "charges_of_unlike_sites_e": {"Hf1": 1.47, "Hf2": 1.59, "Ga1": -0.24, "Ga2": -0.93}, "mean_basin_volumes_Å3": {"Hf": 15.2, "Cu": 14.0, "Ga": 17.7}}, "ground_state": {"method": "r²SCAN", "program": "our DFT code", "energy_above_hull_meV_per_atom": 21, "magnetic_order": "none"}, "run_times": {"this_property": ["Our DFT code, r²SCAN single point with Bader charges (14 atoms, 384 k-points): 41 s on 16 vCPUs (Intel Xeon)."]}}